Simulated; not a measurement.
{"formula": "CaLaPt2As2", "space_group": "P-3m1", "property": "optical response and colour of a metal", "method": {"name": "r²SCAN", "program": "dft", "known_error": "In our tests on 21 metals, its reflectance near 633 nm missed the measured one by 4 percentage points in the median, but by 19 to 28 in copper, TiN and AuAl₂, and in an earlier test by 38 in VN."}, "notes": ["The spectrum is that of independent particles, without local fields or spin–orbit coupling. The free electrons' damping isn't calculated, but taken as 0.1 eV. The transitions between bands are smeared by 0.1 eV, and their lifetimes, which would smooth peaks and dips, are left out.", "A reflectance is a flat surface's at normal incidence, and the colour is that of its mirror reflection in daylight. They and ε are means over polarisations. The film is free-standing and has that mean ε, and the sunlight is AM1.5G. The sphere is far smaller than the wavelength, and a value for a range is a mean over photon energy. The dip is the lowest clear local minimum from 390 to 750 nm, and its place is only rough.", "r²SCAN misplaces the f levels of La, so the transitions from or to them are unreliable.", "The lowest plasmon is taken as the first energy at which ε₁ rises through zero with an ε₂ under 2, or under 5 if that zero is sharp. The strongest peak of energy loss can lie far higher. Over 8 eV ε₁ often grazes zero, so the plasmon can be many eV wide, and another zero could have counted. Its energy hasn't been tested against measurement."], "values": {"unscreened_plasma_energy_of_free_electrons_eV": 3.77, "least_unscreened_plasma_energy_over_polarisations_eV": 0.85, "polarisation_of_plasmon_and_onset": "across c", "lowest_plasmon_eV": 13.94, "interband_onset_eV": null, "reflectance_percent": {"450 nm": 32, "550 nm": 35, "633 nm": 44, "650 nm": 46}, "permittivity_at_633_nm": {"ε1": -0.37, "ε2": 8.8}, "dip_in_reflectance": {"wavelength_nm": 460, "reflectance_percent": 31}, "interband_ε2": {"0.5 eV": 9.4, "0.75 eV": 17, "1 eV": 28, "1.25 eV": 23, "1.5 eV": 16, "2 eV": 8.3, "3 eV": 10, "5 eV": 6.5}, "plasmonic_quality_−ε1/ε2_at_633_nm": 0.04, "colour_CIELAB": {"L*": 67, "a*": 5, "b*": 5, "C*": 7}, "sunlight_absorbed_by_an_opaque_piece_percent": 52, "daylight_through_a_10_nm_film_percent": 46, "width_of_hyperbolic_range_eV": 0.3, "absorption_of_a_small_sphere_in_water_um2_per_um3": {"400 to 700 nm": 18, "700 to 1350 nm": 6.8}, "mean_interband_ε2_from_800_to_2500_nm": 21}, "structure": {"cell": {"a": 4.289, "c": 8.279}, "sites": [["Ca", "1a", 0, 0, 0], ["La", "1b", 0, 0, 0.5], ["Pt", "2d", "1/3", "2/3", 0.2434], ["As", "2d", "1/3", "2/3", 0.7502]], "relaxed_in": "r²SCAN", "starting_structure": "a calculated one from the Alexandria database"}, "ground_state": {"method": "r²SCAN", "program": "dft", "energy_above_hull_meV_per_atom": 1, "magnetic_order": "none"}, "notes_on_the_results": {"notes": ["The free electrons' plasma energy is 3.77 eV (4.6 across c and 0.9 along c). The plasmon is given for light polarised across c, where the crystal conducts best. That polarisation's ε₁ first rises through zero at 0.83 eV, but with an ε₂ of 25 that is too damped to count as a plasmon. The lowest zero that is sharp, or has little loss, is the plasmon at 13.94 eV.", "Up to 8 eV, the mean ε₂ of the transitions between bands has local peaks of 28 at 1.1 eV and 10 at 3.0 eV. For light polarised across c, the ε₂ of the transitions between bands is already over 1 at 0.3 eV, the lowest energy that is looked at, so no onset is given. A clear window, in which it stays under 1 just above the plasmon, is looked for only where the plasmon lies under 5 eV.", "At 633 nm, by axis, ε is −3.7 + 9.6i across c and 6.2 + 7.1i along c. Depending on the polarisation, it reflects 51% across c and 30% along c, a contrast of 21 points.", "Between 0.5 and 5 eV, a small sphere of it in water absorbs with its most prominent peak at 2.08 eV, where its cross-section for each volume is 20 μm² per μm³ and ε is −1.5 + 8.2i for the polarisation that absorbs most. By 5 eV that cross-section has risen further, to 57. The sphere's plasmon needs ε₁ near −3.5 and a small ε₂.", "From 0.3 eV, the lowest energy that is looked at, to 0.60 eV the crystal is hyperbolic: ε₁ is negative for one polarisation and positive for another, and in both larger in size than ε₂. The loss matters least at 0.40 eV, where ε is −95 + 44i across c and 18 + 1.9i along c. Its upper end is set by the negative ε₁, and just beyond it ε is −25 + 26i across c.", "The remaining notes are on the crystal's structure and ground state.", "Spin–orbit coupling takes the ground state's density of states at the Fermi level from 0.22 to 0.29 per eV per atom."]}, "run_times": {"this_property": ["r²SCAN single point with independent-particle optics (6 atoms, 576 k-points, 109 bands, k·p interpolation between the k-points): 74 s on 4 vCPUs (AMD EPYC)."]}}